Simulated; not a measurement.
{"formula": "GeIr2Se5", "space_group": "P2/m", "property": "band gap", "method": {"name": "HSE06, without phonons or spin–orbit coupling, but for the values that name the coupling", "program": "dft", "known_error": "In our tests on nine compounds of Pd, Pt or Ir without moments, none an oxide, fluoride or chloride, HSE06 missed the measured gap by 0.3 eV on average, either way."}, "notes": ["In our tests on eight semiconductors of Ru or Ir, HSE06's gaps were 0.3 eV wider than measured on average, and r²SCAN's were the nearer in six.", "The change that spin–orbit coupling makes to the gap is from HSE06 made self-consistent with it.", "Coordinates of k are in the reciprocal axes of the conventional cell."], "values": {"band_gap_eV": 1.3, "gap_type": "indirect", "valence_top_at": "zone-boundary point k = (0, 0, 0.5)", "conduction_bottom_at": "zone-boundary point k = (0.5, 0.5, −0.5)", "least_direct_gap_eV": 1.52, "least_direct_gap_at": "zone-boundary point k = (0, 0, 0.5)", "band_gap_with_spin_orbit_eV": 1.3, "least_direct_gap_with_spin_orbit_eV": 1.52}, "structure": {"cell": {"a": 7.665, "b": 3.703, "c": 12.342, "beta": 102.93}, "sites": [["Ge", "2m", 0.1674, 0, 0.3343], ["Ir", "2m", 0.2545, 0, 0.1553], ["Ir", "2n", 0.248, 0.5, 0.844], ["Se", "2m", 0.1626, 0, 0.7049], ["Se", "2m", 0.3357, 0, 0.9733], ["Se", "2n", 0.0459, 0.5, 0.1067], ["Se", "2n", 0.2415, 0.5, 0.4586], ["Se", "2n", 0.4719, 0.5, 0.2308]], "relaxed_in": "r²SCAN+rVV10", "starting_structure": "a guess, made by putting other elements into another crystal's structure, and relaxing or resizing it with learned potentials"}, "ground_state": {"method": "r²SCAN+rVV10", "program": "dft", "energy_above_hull_meV_per_atom": 0, "band_gap_eV": 0.78, "band_gap_with_spin_orbit_eV": 0.8, "magnetic_order": "none"}, "run_times": {"this_property": ["HSE06 single point with band energies, 2 runs (16 atoms): 20 s (18 k-points, bands at 3 k-points) and 53 s (48 k-points, bands at 9 k-points) on 16 vCPUs (AMD EPYC).", "HSE06+SOC single point with band energies (16 atoms, 18 k-points, bands at 3 k-points): 92 s on 32 vCPUs (AMD EPYC).", "Together these used 69 vCPU-minutes."]}}